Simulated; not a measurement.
{"formula": "Ta2Co3Ga", "space_group": "P6_3/mmc", "property": "plasma frequency and Fermi velocity", "method": {"name": "r²SCAN", "program": "The DFT code and BoltzTraP2 26.3.1", "known_error": "In our tests on 28 metals, its plasma frequencies missed the measured ones by 13% in the median and were mostly too high, most of all in the magnets Fe and FeSn, at 1.7 and 2.6 times the measured."}, "notes": ["BoltzTraP2 interpolated the bands from 1680 irreducible k-points. The sums over the Fermi surface are at 300 K, without spin–orbit coupling. The plasma frequency is Drude's, unscreened. All electrons are taken to have one mean free path λ, which isn't calculated. Correlations that make electrons heavier are left out.", "These are the figures of the magnetic order that is given, and can change much with that order.", "The remaining notes are on the crystal's structure and ground state.", "r²SCAN puts the magnetic metals Cr, Fe and Co too low in energy beside many of their compounds, so one that has been made can seem unstable, most of all where that element is among its competing phases.", "r²SCAN can give a metal moments that are too large, or that the real one lacks, and can choose the wrong order."], "values": {"plasma_frequency_eV": 2.86, "rms_fermi_velocity_1e5_m_per_s": 2.51, "resistivity_times_mean_free_path_1e-16_ohm_m2": 16.7, "lowest_plasma_frequency_eV": 2.34, "highest_plasma_frequency_eV": 3.68, "resistivity_times_mean_free_path_along_best_axis_1e-16_ohm_m2": 10.9, "resistivity_times_mean_free_path_along_worst_axis_1e-16_ohm_m2": 22.9, "spin_polarisation_of_current_percent": 46}, "structure": {"cell": {"a": 4.825, "c": 8.082}, "sites": [["Ta", "4f", "1/3", "2/3", 0.0695], ["Co", "6h", 0.827, 0.654, 0.25], ["Ga", "2a", 0, 0, 0]], "relaxed_in": "r²SCAN", "starting_structure": "a calculated one from the Materials Project"}, "ground_state": {"method": "r²SCAN", "program": "dft", "energy_above_hull_meV_per_atom": 103, "magnetic_order": "ferromagnetic"}, "notes_on_the_results": {"notes": ["The plasma frequency is 2.34 eV in the ab plane and 3.68 along c, with a root mean square of 2.86.", "The resistivity times λ is 22.9 × 10⁻¹⁶ Ω m² in the ab plane and 10.9 along c, with a harmonic mean of 16.7.", "The mean plasma frequency is 2.44 eV for the majority spin and 1.48 eV for the minority spin, which add in squares. In these sums the two spins have 0.39 and 0.28 states per eV and atom, with root-mean-square velocities of 2.82 and 2.01 × 10⁵ m/s. With one relaxation time, the current's spin polarisation is 46%, in favour of the majority spin."]}, "run_times": {"this_property": ["r²SCAN single point with band energies, 13 runs (12 atoms, 600 k-points, spin-polarised): from 15 s (bands at 280 k-points) to 43 s (bands at 320 k-points) on 16 vCPUs (AMD EPYC), summing to 5.8 min.", "BoltzTraP2, band interpolation and Boltzmann transport, 5 runs (12 atoms, 16 bands): from 7 s (56 irreducible k-points) to 38 s (1,680 irreducible k-points) on 4 vCPUs (AMD EPYC), summing to 70 s.", "Together these used 97 vCPU-minutes."]}}